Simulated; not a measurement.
{"formula": "YFeRh4Ga2", "space_group": "P4/mmm", "property": "surface energy and work function", "of": {"face": "(1 0 0)", "terminations": ["FeRh2Ga, with YRh2Ga at 2.15 Å beneath it as cut", "YRh2Ga, with FeRh2Ga at 2.15 Å beneath it as cut"]}, "method": {"name": "r²SCAN on a slab", "program": "dft", "known_error": "In our r²SCAN tests on four faces of Fe and Ni, work functions were 0.25 to 1.0 eV too low, and Fe's mean surface energy matched measurement; other magnets' are untested."}, "notes": ["The slab was started in the crystal's magnetic order, and no other was tried at the face.", "The surface stress is rough: in our test on one face of a metal, it went from 0.8 to 1.9 N/m with the mesh and the thickness.", "The moments are sizes, for each element's outermost atoms, however deep those lie. Each is within a sphere whose radius is about 0.4 of its atom's shortest bond, so a change in that bond at the face changes the value by that alone.", "The cut breaks 14.4 Rh–Ga (2.59 to 2.79 Å), 14.4 Rh–Rh (3.04 Å), 7.2 Fe–Ga (3.04 Å), 7.2 Fe–Rh (2.59 Å), 7.2 Y–Ga (3.04 Å) and 7.2 Y–Rh (2.79 Å) bonds per nm², for the two new faces together.", "The slab's two sides differ, so its energy and stress are their means, and any pair of numbers is in the order of the terminations.", "The slab is bare and stoichiometric. A learned potential (PET-OMat) chose its cut and starting positions, from which r²SCAN relaxed it, with its middle held. A reconstruction may have been missed, and no other thickness was tried.", "The remaining notes are on the crystal's structure and ground state.", "r²SCAN puts the magnetic metals Cr, Fe and Co too low in energy beside many of their compounds, so one that has been made can seem unstable, most of all where that element is among its competing phases.", "r²SCAN can give a metal moments that are too large, or that the real one lacks, and can choose the wrong order."], "caution": "The crystal's structure or ground state is in some doubt; see the notes after the results.", "values": {"mean_surface_energy_J_per_m2": 1.74, "work_function_eV": [4.57, 3.7], "mean_tensile_surface_stress_averaged_over_directions_N_per_m": 4.0, "outer_atoms_move_out_from_slab_middle_A": [{"Fe": -0.03, "Rh": -0.06, "Ga": 0.09}, {"Y": 0.29, "Rh": -0.18, "Ga": 0.11}], "moment_within_spheres_of_topmost_atoms_μB": [{"Fe": 3.42, "Rh": 0.26}, {"Fe": 3.39, "Rh": 0.27}], "their_moment_within_spheres_in_the_crystal_μB": [{"Fe": 3.39, "Rh": 0.34}, {"Fe": 3.39, "Rh": 0.34}]}, "structure": {"cell": {"a": 4.295, "c": 6.468}, "sites": [["Y", "1a", 0, 0, 0], ["Fe", "1d", 0.5, 0.5, 0.5], ["Rh", "4i", 0, 0.5, 0.2749], ["Ga", "1b", 0, 0, 0.5], ["Ga", "1c", 0.5, 0.5, 0]], "relaxed_in": "r²SCAN", "starting_structure": "a calculated one from the Open Quantum Materials Database", "slab": {"atoms": 24, "thickness_A": 12.9, "surface_cell": {"a": 4.29, "b": 6.47, "gamma": 90.0}}}, "ground_state": {"method": "r²SCAN", "program": "dft", "energy_above_hull_meV_per_atom": 35, "magnetic_order": "ferromagnetic", "kind_of_order_is_decided_in_this_method": false}, "notes_on_the_results": {"notes": ["The remaining notes are on the crystal's structure and ground state.", "The magnetic order is undecided, since the lowest states are too close to rank with confidence."]}, "run_times": {"this_property": ["The learned potential PET-OMat, first guess at the structure, which DFT may not use (8 atoms): 9 s on 4 vCPUs (AMD EPYC).", "The learned potential PET-OMat, screening and relaxations of candidate slabs, 3 runs (at most 96 atoms): from 20 s (1 face) to 4.1 min (13 faces) on 16 vCPUs, summing to 4.9 min.", "r²SCAN relaxation in a fixed cell, 4 runs (spin-polarised, cell with vacuum): from 45 s (32 atoms, 36 k-points, 5 steps) to 3.4 min (40 atoms, 30 k-points, 4 steps) on 16 vCPUs, summing to 6.3 min.", "r²SCAN single point, 8 runs (spin-polarised): from 19 s (16 atoms, 891 k-points) to 3.0 min (24 atoms, 117 k-points, cell with vacuum) on 16 vCPUs, summing to 8.8 min.", "Together these used 5.4 vCPU-hours.", "These runs were for 4 cuts of its faces together."]}}